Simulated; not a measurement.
{"formula": "LiTaO3", "space_group": "R3c", "property": "a dopant's or impurity's charge states, levels and formation energy", "of": {"defect": "interstitial Ti"}, "series": ["Guests between the atoms in LiTaO3 (R3c)", "Ti between the atoms in different crystals"], "results": {"r²SCAN": {"method": {"name": "r²SCAN supercell at one k-point, searched from several starting structures in PBEsol, corrected for its size, and set against HSE06's band edges, with the energies of the states that are stable or nearly so from a larger supercell of 190 atoms", "program": "VASP 6.6.1 for the supercells and the alignment of the band edges, and our DFT code for the host's permittivities, gap in HSE06 and competing phases, with our own scripts for the search, the relaxations and the size correction", "known_error": "As it's run here, against 10 measured levels of interstitials (all in Si or Ge), this method was 0.08 eV off on average, or 7% of the gap (18% at worst), where guessing mid-gap is 27% off. Any that it didn't find in the gap (2) count as at its edge. That passed our mark. The tests of the method as it's run here weren't blind: the calculation, and our rules for which values count, were refined after results on those cases had been seen, though nothing was fitted to them. Formation energies were checked only for 8 interstitial 3d metals in Si, and were 0.43 eV (16%) from measured ones on average, and mostly too low.", "formation_energies": "They are VASP's, all lowered by 0.18 eV, which is our DFT code's difference from it on single points at a charge of +4, each with its own elements. That is because VASP's PAW files here are lighter. At a charge of 0 the shifted energy still lies about 0.15 eV below our DFT code's."}, "values": {"host_band_gap_in_HSE06_eV": 5.44, "stable_charges": [4, 3, 2, 1, 0], "further_charges_may_be_stable": true, "transition_levels": [{"charges": "+4/+3", "above_valence_band_eV": 3.89, "below_conduction_band_eV": 1.54}, {"charges": "+3/+2", "above_valence_band_eV": 4.56, "below_conduction_band_eV": 0.87}, {"charges": "+2/+1", "above_valence_band_eV": 4.72, "below_conduction_band_eV": 0.71}, {"charges": "+1/0", "above_valence_band_eV": 4.99, "below_conduction_band_eV": 0.45}], "formation_energy_with_fermi_level_at_valence_band_top_eV": {"+4": -15.25, "+3": -11.35, "+2": -6.79, "+1": -2.07, "0": 2.92}, "formation_energy_with_fermi_level_in_mid_gap_eV": -4.37, "growth_for_these_energies": {"favours_the_defect": "most", "chemical_potentials_from_elements_at_0_K_eV": {"Ti": -1.33}, "in_equilibrium_with": ["solid LiTaO₂ (structure by analogy)", "solid TiTa₃O₆ (structure by analogy)", "solid LiTi₂O₄ from the Materials Project"]}, "unpaired_electrons": {"+4": 0, "+3": 1, "+2": 0, "+1": 1, "0": 0}, "capture_of_a_carrier": {"charge_before": 3, "captures": "hole", "zero_phonon_line_eV": 3.89, "relaxation_energy_eV": 1.04, "mean_phonon_energy_meV": 74, "huang_rhys_factor": 14.0, "classical_barrier_to_nonradiative_capture_eV": 1.96, "emission_peak_if_radiative_eV": 2.85, "emission_width_at_300_K_eV": 0.69}}, "bader_charges": {"method": "Bader's partition of r²SCAN's density in our DFT code, on VASP's structures and spins, in units of e. They are usually much smaller than formal charges.", "by_the_cell's_charge": {"+4": {"guest": 2.35, "nearest_neighbours": [{"element": "O", "count": 6, "mean_charge": -1.3, "in_the_perfect_crystal": -1.32}]}, "+3": {"guest": 2.08, "nearest_neighbours": [{"element": "O", "count": 6, "mean_charge": -1.33, "in_the_perfect_crystal": -1.32}]}, "+2": {"guest": 1.87, "nearest_neighbours": [{"element": "Li", "count": 1, "mean_charge": 0.88, "in_the_perfect_crystal": 0.91}, {"element": "Ta", "count": 1, "mean_charge": 2.69, "in_the_perfect_crystal": 3.05}, {"element": "O", "count": 6, "mean_charge": -1.35, "in_the_perfect_crystal": -1.32}]}, "+1": {"guest": 1.76, "nearest_neighbours": [{"element": "O", "count": 6, "mean_charge": -1.35, "in_the_perfect_crystal": -1.32}]}, "0": {"guest": 1.68, "nearest_neighbours": [{"element": "O", "count": 6, "mean_charge": -1.35, "in_the_perfect_crystal": -1.32}]}}}, "second_code": {"method": "Our DFT code repeated the stable states in r²SCAN as single points on VASP's structures and spins, with its own PAW files and its own energies of the elements. It then searched each for a lower electronic state, with the spin free and the atoms held. The structures, the band edges, any change in a larger supercell and any hydrogen-like estimate are taken from the first calculation, so those aren't checked.", "levels_above_valence_band": {"(+4/+3)": {"VASP_eV": 3.89, "dft_eV": 3.92, "difference_as_percent_of_the_gap": 0.4}, "(+3/+2)": {"VASP_eV": 4.56, "dft_eV": 4.58, "difference_as_percent_of_the_gap": 0.3}, "(+2/+1)": {"VASP_eV": 4.72, "dft_eV": 4.79, "difference_as_percent_of_the_gap": 1.3}, "(+1/0)": {"VASP_eV": 4.99, "dft_eV": 5.04, "difference_as_percent_of_the_gap": 0.9}}, "formation_energy_from_the_elements_in_mid_gap": {"VASP_eV": -5.53, "dft_eV": -5.71, "difference_as_percent": -3.2}, "search_by_charge": {"+4": "It found no state more than 0.05 eV lower.", "+3": "It found no state more than 0.05 eV lower.", "+2": "It found no state more than 0.05 eV lower.", "+1": "It found no state more than 0.05 eV lower.", "0": "It found no state more than 0.05 eV lower."}}, "g0w0": {"method": "Our DFT code ran G₀W₀ from r²SCAN, without spin–orbit coupling, on the host's own cell, with a k-mesh of 3×3×3, and on the defect's closed shells, with the supercell's 80 sites and one k-point. A closed shell's quasiparticle gives the level with the atoms held, and our own code corrects that for the cell's size, taking its charge as a point. VASP's energy of the relaxation that follows is added where an electron leaves, and subtracted where one arrives. A level that takes several electrons at once is the mean of its steps. These levels weren't converged in the cell's size or checked against measurements, and a d or f level can depend strongly on the functional from which G₀W₀ starts.", "host's_gap_eV": 5.8, "levels": {"(+4/+3)": {"r²SCAN's_level_as_percent_of_HSE06's_gap": 72, "G₀W₀'s_level_above_its_valence_band_eV": 3.99, "as_percent_of_its_gap": 69, "steps": [{"from_charge": 4, "to_charge": 3, "G₀W₀'s_level_with_the_atoms_held_eV": 4.83, "r²SCAN's_relaxation_energy_eV": 0.82, "change_in_a_larger_supercell_eV": -0.02}]}, "(+3/+2)": {"r²SCAN's_level_as_percent_of_HSE06's_gap": 84, "G₀W₀'s_level_above_its_valence_band_eV": 4.74, "as_percent_of_its_gap": 82, "steps": [{"from_charge": 2, "to_charge": 3, "G₀W₀'s_level_with_the_atoms_held_eV": 3.31, "r²SCAN's_relaxation_energy_eV": 1.41, "change_in_a_larger_supercell_eV": 0.02, "doubt": "The guest has a host atom's site at a charge of +3 but not at +2, so this relaxation energy includes that rearrangement."}]}, "(+2/+1)": {"r²SCAN's_level_as_percent_of_HSE06's_gap": 87, "G₀W₀'s_level_above_its_valence_band_eV": 5.05, "as_percent_of_its_gap": 87, "steps": [{"from_charge": 2, "to_charge": 1, "G₀W₀'s_level_with_the_atoms_held_eV": 5.62, "r²SCAN's_relaxation_energy_eV": 0.51, "change_in_a_larger_supercell_eV": -0.06, "doubt": "The guest has a host atom's site at a charge of +1 but not at +2, so this relaxation energy includes that rearrangement."}]}, "(+1/0)": {"r²SCAN's_level_as_percent_of_HSE06's_gap": 92, "doubt": "Our DFT code warned of this quasiparticle, or it mixes several of r²SCAN's orbitals.", "G₀W₀'s_level_above_its_valence_band_eV": 5.31, "as_percent_of_its_gap": 91, "steps": [{"from_charge": 0, "to_charge": 1, "G₀W₀'s_level_with_the_atoms_held_eV": 4.81, "r²SCAN's_relaxation_energy_eV": 0.55, "change_in_a_larger_supercell_eV": -0.05}]}}}}, "HSE06": {"method": {"name": "HSE06 supercell at one k-point, with the atoms relaxed from where r²SCAN left them after a search in PBEsol, and also from where the other hybrid did, and corrected for its size, with r²SCAN's changes of energy in a larger supercell of 190 atoms", "program": "Our DFT code, after the semilocal runs in VASP 6.6.1, with our own scripts for the search, the relaxations and the size correction", "known_error": "As it's run here, against 9 measured levels of interstitials (all in Si or Ge), this method was 0.13 eV off on average, or 12% of the gap (28% at worst), where guessing mid-gap is 26% off. Any that it didn't find in the gap (2) count as at its edge. That missed our pass mark, since it lacked over a fifth of the levels. It gave no value for 1 more. The tests of the method as it's run here weren't blind: the calculation, and our rules for which values count, were refined after results on those cases had been seen, though nothing was fitted to them."}, "values": {"host_band_gap_eV": 5.43, "stable_charges": [4, 3, 2, 1, 0], "further_charges_may_be_stable": true, "transition_levels": [{"charges": "+4/+3", "above_valence_band_eV": 3.67, "below_conduction_band_eV": 1.76}, {"charges": "+3/+2", "above_valence_band_eV": 4.78, "below_conduction_band_eV": 0.65}, {"charges": "+2/+1", "above_valence_band_eV": 4.94, "below_conduction_band_eV": 0.49}, {"charges": "+1/0", "above_valence_band_eV": 5.2, "below_conduction_band_eV": 0.23}], "capture_of_a_carrier": {"charge_before": 3, "captures": "hole", "zero_phonon_line_eV": 3.67, "relaxation_energy_eV": 1.18, "mean_phonon_energy_meV": 74, "huang_rhys_factor": 15.9, "classical_barrier_to_nonradiative_capture_eV": 1.32, "emission_peak_if_radiative_eV": 2.49, "emission_width_at_300_K_eV": 0.74}}}, "DD-RSH-CAM": {"method": {"name": "DD-RSH-CAM supercell at one k-point, with the atoms relaxed from where r²SCAN left them after a search in PBEsol, and also from where the other hybrid did, and corrected for its size, with r²SCAN's changes of energy in a larger supercell of 190 atoms", "program": "Our DFT code, after the semilocal runs in VASP 6.6.1, with our own scripts for the search, the relaxations and the size correction", "known_error": "As it's run here, against 9 measured levels of interstitials (all in Si or Ge), this method was 0.23 eV off on average, or 20% of the gap (54% at worst), and mostly too high, where guessing mid-gap is 26% off. Any that it didn't find in the gap (2) count as at its edge. That missed our pass mark, since it lacked over a fifth of the levels. It gave no value for 1 more. The tests of the method as it's run here weren't blind: the calculation, and our rules for which values count, were refined after results on those cases had been seen, though nothing was fitted to them."}, "values": {"host_band_gap_eV": 6.54, "stable_charges": [4, 3, 1, 0], "further_charges_may_be_stable": true, "transition_levels": [{"charges": "+4/+3", "above_valence_band_eV": 4.16, "below_conduction_band_eV": 2.38}, {"charges": "+3/+1", "above_valence_band_eV": 5.77, "below_conduction_band_eV": 0.77}, {"charges": "+1/0", "above_valence_band_eV": 5.95, "below_conduction_band_eV": 0.59}], "capture_of_a_carrier": {"charge_before": 3, "captures": "hole", "zero_phonon_line_eV": 4.16, "relaxation_energy_eV": 1.35, "mean_phonon_energy_meV": 76, "huang_rhys_factor": 17.8, "classical_barrier_to_nonradiative_capture_eV": 1.46, "emission_peak_if_radiative_eV": 2.81, "emission_width_at_300_K_eV": 0.79}}}}, "agreement": "The functionals r²SCAN, HSE06 and DD-RSH-CAM agree that this defect can turn positive (a donor level), but not on its charges: in r²SCAN and HSE06 it is stable at a charge of +4, +3, +2, +1 and 0; in DD-RSH-CAM at +4, +3, +1 and 0. A level counts here however deep it is, and needn't dope the crystal. Further charges may be stable in each. Of the levels that can be compared, (+4/+3) differs most: r²SCAN, HSE06 and DD-RSH-CAM put it 72%, 68% and 64% of the way up their gaps, and differ by 8% of the gap. These results aren't independent: the hybrids start from r²SCAN's structures and spins, or from each other's, and try no other charge, and r²SCAN takes HSE06's band edges.", "formation_energy_from_the_elements_in_mid_gap": {"about": "The guest comes from its element at 0 K, and any atom that it replaces returns to its own, so no compound limits their chemical potentials. The Fermi level is in the middle of HSE06's gap, and each method has its own lowest charge there. The elements have r²SCAN's structures and magnetic orders in each method, but for weak moments and moves worth under 0.05 eV, and any change that r²SCAN found in a larger supercell is added in each. Unless it's noted otherwise, the r²SCAN and rev-vdW-DF2 values are VASP's, shifted by our DFT code's difference from it on single points in r²SCAN. The HSE06 value comes from the same code and supercells as its levels, with no dispersion forces. The rev-vdW-DF2 value comes from single points in VASP on r²SCAN's structures and spins, at each charge within 0.5 eV of the lowest in r²SCAN. HSE06's and rev-vdW-DF2's formation energies haven't been checked against measurements. HSE06's value rests on elemental Ti, and a hybrid is poorly suited to a metal with partly filled d bands.", "r²SCAN": {"program": "VASP, shifted towards our DFT code", "charge": 4, "energy_eV": -5.71}, "HSE06": {"program": "our DFT code", "charge": 4, "energy_eV": -5.87, "by_charge_with_fermi_level_at_valence_band_top_eV": {"+4": -16.72, "+3": -13.05, "+2": -8.28, "+1": -3.34, "0": 1.86}}, "rev-vdW-DF2": {"program": "VASP, shifted towards our DFT code", "charge": 4, "energy_eV": -5.29}, "agreement": {"on_the_sign": "they agree", "spread_eV": 0.58, "spread_as_percent_of_the_mean_size": 10}}, "explaining_quantities": {"about": "These are for the first supercell, and the charges that came out stable, except those whose energy is only an estimate. Each functional relaxes from the last one's structure, and stops once it's predicted to gain under 8 meV more (16 in r²SCAN, after its first step), so distances may be a few hundredths of an Å off its own minimum, or still the last one's. One k-point can split bonds that should be equal, by as much as 6% for a soft centre in a narrow gap, and so a splitting of that size doesn't show a real distortion. A guest's move off its site may be false too. Orbitals are Kohn–Sham ones at the supercell's one k-point, which misses the band edges, and count from that functional's own valence-band top with no correction for the cell's charge, so they aren't transition levels. The nearest atoms needn't all be bonded.", "host_band_edges_on_r²SCAN's_structure_with_the_mean_potentials_aligned": {"r²SCAN": {"valence_band_top_eV": 0.0, "conduction_band_bottom_eV": 4.33}, "HSE06": {"valence_band_top_eV": -0.72, "conduction_band_bottom_eV": 4.71}}, "host_static_permittivity_in_r²SCAN_principal_values": [34.2, 39.5, 39.5], "r²SCAN": {"moments_and_shares": "within VASP's atomic spheres", "by_charge": {"+4": {"nearest_atoms_Å": {"O": [1.9, 1.91, 1.91, 2.05, 2.08, 2.11]}, "largest_move_of_a_host_atom_Å": 3.09, "the_cell's_moment_μB": 0, "highest_filled_orbital": {"eV": -0.08, "percent_on_the_guest": 0}, "lowest_empty_orbital": {"eV": 3.68, "percent_on_the_guest": 76}}, "+3": {"nearest_atoms_Å": {"O": [2.0, 2.01, 2.02, 2.09, 2.09, 2.12]}, "largest_move_of_a_host_atom_Å": 3.1, "the_cell's_moment_μB": 1, "moment_on_the_guest_μB": 0.75, "highest_filled_orbital": {"eV": 3.33, "percent_on_the_guest": 74}, "lowest_empty_orbital": {"eV": 4.17, "percent_on_the_guest": 65}}, "+2": {"nearest_atoms_Å": {"O": [2.01, 2.01, 2.01, 2.08, 2.08, 2.08], "Li": [2.33], "Ta": [2.43]}, "largest_move_of_a_host_atom_Å": 0.54, "the_cell's_moment_μB": 0, "highest_filled_orbital": {"eV": 3.1, "percent_on_the_guest": 48}, "lowest_empty_orbital": {"eV": 4.39, "percent_on_the_guest": 25}}, "+1": {"nearest_atoms_Å": {"O": [2.06, 2.08, 2.09, 2.14, 2.15, 2.15]}, "largest_move_of_a_host_atom_Å": 3.11, "the_cell's_moment_μB": 1, "moment_on_the_guest_μB": 0.72, "highest_filled_orbital": {"eV": 3.83, "percent_on_the_guest": 31}, "lowest_empty_orbital": {"eV": 4.3, "percent_on_the_guest": 1}}, "0": {"nearest_atoms_Å": {"O": [2.08, 2.08, 2.12, 2.16, 2.16, 2.19]}, "largest_move_of_a_host_atom_Å": 3.11, "the_cell's_moment_μB": 0, "highest_filled_orbital": {"eV": 4.01, "percent_on_the_guest": 37}, "lowest_empty_orbital": {"eV": 4.24, "percent_on_the_guest": 1}}}}, "HSE06": {"moments_and_shares": "Hirshfeld's and Voronoi's, in our DFT code", "by_charge": {"+4": {"nearest_atoms_Å": {"O": [1.89, 1.9, 1.9, 2.03, 2.06, 2.09]}, "largest_move_of_a_host_atom_Å": 3.09, "the_cell's_moment_μB": 0, "highest_filled_orbital": {"eV": -0.1, "percent_on_the_guest": 0}, "lowest_empty_orbital": {"eV": 5.05, "percent_on_the_guest": 57}}, "+3": {"nearest_atoms_Å": {"O": [2.0, 2.0, 2.05, 2.08, 2.08, 2.11]}, "largest_move_of_a_host_atom_Å": 3.1, "the_cell's_moment_μB": 1, "moment_on_the_guest_μB": 0.82, "highest_filled_orbital": {"eV": 3.04, "percent_on_the_guest": 74}, "lowest_empty_orbital": {"eV": 5.47, "percent_on_the_guest": 2}}, "+2": {"nearest_atoms_Å": {"O": [1.99, 1.99, 2.0, 2.09, 2.09, 2.09], "Li": [2.32], "Ta": [2.42]}, "largest_move_of_a_host_atom_Å": 0.55, "the_cell's_moment_μB": 0, "highest_filled_orbital": {"eV": 3.44, "percent_on_the_guest": 43}, "lowest_empty_orbital": {"eV": 5.59, "percent_on_the_guest": 4}}, "+1": {"nearest_atoms_Å": {"O": [2.08, 2.09, 2.14, 2.14, 2.15, 2.19]}, "largest_move_of_a_host_atom_Å": 3.11, "the_cell's_moment_μB": 1, "moment_on_the_guest_μB": 0.93, "highest_filled_orbital": {"eV": 4.43, "percent_on_the_guest": 22}, "lowest_empty_orbital": {"eV": 5.45, "percent_on_the_guest": 0}}, "0": {"nearest_atoms_Å": {"O": [2.05, 2.08, 2.15, 2.16, 2.19, 2.2]}, "largest_move_of_a_host_atom_Å": 3.11, "the_cell's_moment_μB": 0, "highest_filled_orbital": {"eV": 4.37, "percent_on_the_guest": 34}, "lowest_empty_orbital": {"eV": 5.41, "percent_on_the_guest": 0}}}}, "DD-RSH-CAM": {"moments_and_shares": "Hirshfeld's and Voronoi's, in our DFT code", "by_charge": {"+4": {"nearest_atoms_Å": {"O": [1.89, 1.9, 1.9, 2.02, 2.05, 2.07]}, "largest_move_of_a_host_atom_Å": 3.1, "the_cell's_moment_μB": 0, "highest_filled_orbital": {"eV": -0.09, "percent_on_the_guest": 0}, "lowest_empty_orbital": {"eV": 6.37, "percent_on_the_guest": 48}}, "+3": {"nearest_atoms_Å": {"O": [2.0, 2.01, 2.07, 2.08, 2.08, 2.11]}, "largest_move_of_a_host_atom_Å": 3.1, "the_cell's_moment_μB": 1, "moment_on_the_guest_μB": 0.86, "highest_filled_orbital": {"eV": 2.46, "percent_on_the_guest": 75}, "lowest_empty_orbital": {"eV": 6.63, "percent_on_the_guest": 1}}, "+1": {"nearest_atoms_Å": {"O": [2.11, 2.11, 2.14, 2.15, 2.15, 2.2]}, "largest_move_of_a_host_atom_Å": 3.11, "the_cell's_moment_μB": 1, "moment_on_the_guest_μB": 1.29, "highest_filled_orbital": {"eV": 5.05, "percent_on_the_guest": 9}, "lowest_empty_orbital": {"eV": 6.6, "percent_on_the_guest": 0}}, "0": {"nearest_atoms_Å": {"O": [2.09, 2.09, 2.16, 2.17, 2.17, 2.21]}, "largest_move_of_a_host_atom_Å": 3.11, "the_cell's_moment_μB": 0, "moment_on_the_guest_μB": 1.26, "highest_filled_orbital": {"eV": 5.02, "percent_on_the_guest": 4}, "lowest_empty_orbital": {"eV": 6.55, "percent_on_the_guest": 0}}}}}, "structure": {"host": {"relaxed_in": "r²SCAN", "relaxed_by": "our DFT code", "cell": {"a": 5.137, "c": 13.801}, "sites": [["Li", "6a", 0, 0, 0], ["Ta", "6a", 0, 0, 0.2171], ["O", "18b", 0.0471, 0.3436, 0.286]], "starting_structure": "a measured one from the Crystallography Open Database"}, "defect_in_r²SCAN": {"supercell_vectors_Å": [[5.137, -8.898, 0.0], [-5.137, -8.898, 0.0], [-5.137, -2.966, -9.201]], "the_16_nearest_atoms_from_the_guest_by_charge_Å": {"+4": [["O", 1.75, 0.04, -0.73], ["O", -0.87, 1.55, -0.71], ["O", -0.92, -1.51, -0.72], ["O", 0.58, -1.35, 1.43], ["O", 0.88, 1.22, 1.44], ["O", -1.54, 0.13, 1.44], ["Ta", -0.02, 0.01, 2.98], ["Li", -2.62, -1.46, 0.6], ["Ta", -0.02, -3.07, 0.56], ["Ta", 2.66, 1.54, 0.59], ["Ta", -2.66, 1.58, 0.55], ["O", 1.52, -2.77, -0.76], ["O", -3.16, 0.05, -0.77], ["O", 1.67, 2.76, -0.75], ["O", 1.01, -1.28, -3.07], ["Ta", 2.59, -1.53, -1.77]], "+3": [["O", -0.9, 1.61, -0.79], ["O", -0.94, -1.59, -0.79], ["O", 1.85, 0.04, -0.81], ["O", 0.63, -1.41, 1.4], ["O", 0.92, 1.25, 1.4], ["O", -1.58, 0.12, 1.4], ["Ta", 0.0, 0.0, 2.88], ["Li", -2.61, -1.47, 0.53], ["Ta", 0.0, -3.07, 0.48], ["Ta", -2.64, 1.57, 0.47], ["Ta", 2.68, 1.53, 0.51], ["O", -3.14, 0.03, -0.83], ["O", 1.54, -2.78, -0.83], ["O", 1.69, 2.76, -0.82], ["Ta", 2.6, -1.49, -1.81], ["Ta", 0.08, 3.01, -1.82]], "+2": [["O", -0.63, 1.52, -1.14], ["O", -0.99, -1.32, -1.14], ["O", 1.64, -0.21, -1.14], ["O", -1.76, 0.01, 1.1], ["O", 0.87, -1.53, 1.11], ["O", 0.9, 1.52, 1.11], ["Li", 0.02, 0.0, 2.33], ["Ta", 0.01, -0.01, -2.43], ["Ta", -2.63, -1.56, 0.14], ["Ta", -0.02, 3.06, 0.14], ["Ta", 2.66, -1.51, 0.14], ["Li", -0.01, -3.03, -0.54], ["Li", 2.63, 1.5, -0.54], ["Li", -2.62, 1.53, -0.53], ["O", -1.63, 2.75, 1.14], ["O", -1.56, -2.79, 1.15]], "+1": [["O", 1.79, 0.1, -1.02], ["O", 0.6, -1.44, 1.38], ["O", -0.97, 1.6, -0.92], ["O", -1.72, 0.09, 1.26], ["O", 0.84, 1.4, 1.39], ["O", -1.06, -1.59, -0.99], ["Ta", -0.08, 0.06, 2.67], ["Ta", -0.09, -2.93, 0.29], ["Ta", 2.51, 1.51, 0.35], ["Li", -2.73, -1.44, 0.36], ["Ta", -2.71, 1.56, 0.3], ["O", 1.45, -2.76, -1.01], ["O", 1.58, 2.79, -0.99], ["O", -3.25, 0.05, -1.0], ["Ta", 2.51, -1.46, -2.0], ["Li", 2.52, -1.46, 1.98]], "0": [["O", 0.6, -1.41, 1.4], ["O", 1.77, 0.11, -1.09], ["O", -1.01, 1.61, -0.94], ["O", -1.77, 0.09, 1.23], ["O", 0.77, 1.46, 1.4], ["O", -1.12, -1.57, -1.04], ["Ta", -0.11, 0.08, 2.64], ["Ta", 2.43, 1.47, 0.3], ["Ta", -0.11, -2.86, 0.22], ["Li", -2.77, -1.43, 0.31], ["Ta", -2.74, 1.56, 0.27], ["O", 1.43, -2.82, -1.07], ["O", 1.55, 2.8, -1.03], ["O", -3.31, 0.07, -1.03], ["Li", 2.5, -1.45, 1.97], ["Ta", 2.45, -1.45, -2.04]]}}}, "notes": {"on all the methods": ["Charges from +4 to 0 were calculated, in a supercell of 80 atoms whose images lie 10.3 Å apart. There, at one mean-value k-point, away from Γ, VASP relaxed 89 defect structures with PBEsol, and then, with r²SCAN, the best at each charge that the defect held. A relaxation stops, often at its first step in the second functional, once it is predicted to gain under 4 meV more in the first or 8 meV in the second (16 after its first step), and that gain is counted. One that runs out of steps may have up to 50 meV left. The size correction (after Kumagai and Oba) uses a static permittivity of 34 to 39 by axis. Of the structures in PBEsol, 60 began from random places, at charges of +4, +3, +2, +1 and 0. Where PBEsol left other forms near the best there, the lowest few were relaxed in r²SCAN too. Last, six in PBEsol began from the best structure of a nearby charge. That stage, with its finds carried to nearby charges, lowered the first supercell's own state by 0.06 eV at +1 and 0.08 eV at 0.", "Only its likeliest places and some random ones were calculated, so a lower one may have been missed.", "A guest that takes a host atom's site, and leaves that atom between the others, can count as this defect too, but the search often misses such forms. The values aren't compared with those of the two as separate defects, which may cost less.", "At a charge of +4, +3, +1 and 0 it has in effect taken one Li's site in the first supercell, so the atom without a site is the host's.", "Only the nearest neighbours are listed, so longer bonds may be left out.", "Every value leaves out spin–orbit coupling, which in r²SCAN narrows the host's gap by 0.12 eV (3%).", "The host was relaxed with its symmetry kept. On a coarser k-mesh that both codes took, VASP's gap with the supercell's PAW files differs from our DFT code's in HSE06 by −0.098 eV (−1.8%), and in DD-RSH-CAM by −0.198 eV (−3.0%). The conduction-band bottom is set by our DFT code's gap, so depths below it from VASP's cells would change by as much against VASP's own.", "DD-RSH-CAM's share of exact exchange comes from the electronic permittivity in r²SCAN, and wasn't made self-consistent. Fitted to the screening in the random-phase approximation on r²SCAN's bands, its inverse range is 1.42 Å⁻¹.", "The search can still miss a lower structure. In 91 settled defects of a random sample, twelve further random starting structures at each charge that they held lowered the least energy at some Fermi level by over 0.1 eV in 11, in r²SCAN's first supercell. The median of those falls was 0.4 eV (17% of the gap), and the largest 1.9 eV. Counting unstable charges too, 27 of 424 states fell by over 0.1 eV. This record's values include no such further random structures.", "At a charge of +1 and 0, the stage with random starts replaced the search's earlier state, for a gain of under 0.5 eV. That earlier state didn't go on to any larger supercell or hybrid, where it could be the lower. ", "To scale any error here, 0.1 eV is 1.8% of this crystal's gap in HSE06. The tests and other runs of ours that the methods' notes cite mostly used earlier builds of the programs."], "on r²SCAN": ["Aligned by the mean electrostatic potential, HSE06's valence-band top lies 0.72 eV below r²SCAN's, and its conduction-band bottom 0.38 eV above r²SCAN's, whose gap is 4.33 eV with the supercell's settings. Unless it is said below, a deep level stays put while those edges move, so its depth changes by that edge's shift.", "With r²SCAN, VASP also relaxed the states that are stable or nearly so in a larger supercell, of 190 atoms whose images lie 13.7 Å apart, and corrected them likewise. That changed their energies by +0.05 eV at +4, +0.03 eV at +3, +0.05 eV at +2, −0.01 eV at +1 and −0.05 eV at 0. The results include those changes, while the structures and the relaxation that follows a capture are the first cell's. Any other charge takes the change of the nearest one that was repeated. Counting from the valence-band top, the first cell alone gave (+4/+3) at 3.91 eV; (+3/+2) at 4.54 eV; (+2/+1) at 4.78 eV; (+1/0) at 5.04 eV.", "At a charge of +4, it has 6 O at 1.90 to 2.11 Å, and one Li atom has moved 3.1 Å away from it. At a charge of +3, with one unpaired electron and 83% of the atoms' spin on one Ti, it has 6 O at 2.00 to 2.12 Å, and one Li atom has moved 3.1 Å away from it. At a charge of +2, it has 6 O at 2.01 to 2.08 Å, 1 Li at 2.33 Å and 1 Ta at 2.43 Å. At a charge of +1, with one unpaired electron and 67% of the atoms' spin on one Ti, it has 6 O at 2.06 to 2.15 Å, and one Li atom has moved 3.1 Å away from it. At a charge of 0, it has 6 O at 2.08 to 2.19 Å, and one Li atom has moved 3.1 Å away from it.", "From its element at 0 K, whatever else that would form, it costs 1.33 eV less.", "At a charge of +3 the defect can capture a hole from the valence-band top, which frees 3.89 eV. The atoms then move, by 1.8 amu^½ Å in mass-weighted distance, and give 1.04 eV to phonons, so the emission peaks at 2.85 eV. Of that relaxation, 0.46 eV is the correction for the cell's size, mostly for the ions' polarisation beyond it. The motion and its forces are only those within the cell. By the forces that set off that motion, the phonons' mean energy is 74 meV, and so the Huang–Rhys factor is 14. That makes the band 0.65 eV wide at half its height in the cold, and 0.69 eV at 300 K. The two states' parabolas cross 2.0 eV up, which is the classical barrier to capture without light. Any error in HSE06's gap passes into these energies. Stiff modes rule the phonons' mean energy, so the Huang–Rhys factor is a lower bound. This isn't the light of a transition within Ti's own d or f shells, which wasn't calculated. The hole is taken from its band's edge, though by this method it first traps itself in this crystal, by 0.79 eV, which would lower the zero-phonon line by as much. In our tests of an earlier version of this method in GaN, emission peaks were 0.15 to 0.9 eV too low, or 4 to 26% of its gap.", "Where Ti has a partly filled d or f shell, its levels are less sure, since r²SCAN misplaces such a shell. No run was made at a negative charge, since the search stops where PBEsol shows no level of the defect's own for more electrons, so such a state isn't ruled out.", "O₂ is taken as no richer than at 1000 K and 1 bar, and all else is at 0 K. With the Fermi level less than 3.81 eV above the valence-band top its energy is below zero, so it would form until it had pushed the Fermi level back.", "The charge +2 is stable by only 0.08 eV, which is within this method's error, so it may not be stable at all. In such a compound of Ta, HSE06's gap may be too wide as well as too narrow, and the levels' depths err with it. The edges' error also passes into the formation energies of charged states, and of those with a shallow or localised carrier.", "The chemical potentials rest on energies at 0 K in r²SCAN, by our DFT code, of the elements, the host and any competing phases, each relaxed within its symmetry and searched for lower magnetic states in small cells. Those phases were picked from lists of known and predicted crystals by earlier calculations and learned potentials' estimates, so one may have been missed. Unmeasured cells that seem to be only the host with a little of the guest weren't counted.", "The potentials depend on a compound of which our lists have no measured structure. If it isn't really so stable, the defect would usually cost less."], "on HSE06": ["Our DFT code then relaxed the perfect cell and six of the defect's structures in HSE06, on the same lattice. The perfect cell's atoms moved by up to 0.02 Å, which gained 0.08 eV, and the defect's structures were given the same moves beforehand. The valence-band top and the gap of 5.43 eV are HSE06's by our DFT code for the crystal's own cell, whose atoms were relaxed likewise, but on a k-mesh and with its symmetry kept. That narrowed the gap by 0.01 eV.", "At each structure's end our DFT code searched for a lower electronic state, with the net spin free. The atoms were held in that search, so it can miss a state that is lower only once they have moved. For the states that count it found none more than 0.03 eV lower.", "At a charge of 0 the defect was also relaxed from the structure and spin that it has in DD-RSH-CAM, which gave no clearly lower state that it holds tightly.", "With r²SCAN, VASP also relaxed the states that are stable or nearly so in a larger supercell, of 190 atoms whose images lie 13.7 Å apart, and corrected them likewise. That changed their energies by +0.05 eV at +4, +0.03 eV at +3, +0.05 eV at +2, −0.01 eV at +1 and −0.05 eV at 0. HSE06 wasn't run in that cell, and its energies at those charges are given the same changes. Any other charge takes the change of the nearest one that was repeated.", "As the Fermi level rises through the gap, the defect's charge goes from +4 to +3, then +2, then +1, then 0. (+4/+3) lies 3.67 eV above the valence-band top and 1.76 eV below the conduction-band bottom. (+3/+2) lies 4.78 eV above the valence-band top and 0.65 eV below the conduction-band bottom. (+2/+1) lies 4.94 eV above the valence-band top and 0.49 eV below the conduction-band bottom. (+1/0) lies 5.20 eV above the valence-band top and 0.23 eV below the conduction-band bottom. No negative state was found to be stable in the gap.", "Counting from the valence-band top, the study from r²SCAN's energies, in HSE06's gap of 5.44 eV on r²SCAN's structure, has (+4/+3) at 3.89 eV; (+3/+2) at 4.56 eV; (+2/+1) at 4.72 eV; (+1/0) at 4.99 eV.", "At a charge of +4, it has 6 O at 1.89 to 2.09 Å, and one Li atom has moved 3.1 Å away from it. At a charge of +3, with one unpaired electron and 82% of the atoms' spin on one Ti, it has 6 O at 2.00 to 2.11 Å, and one Li atom has moved 3.1 Å away from it. At a charge of +2, it has 6 O at 1.99 to 2.09 Å, 1 Li at 2.32 Å and 1 Ta at 2.42 Å. At a charge of +1, with one unpaired electron and 69% of the atoms' spin on one Ti, it has 6 O at 2.08 to 2.19 Å, and one Li atom has moved 3.1 Å away from it. At a charge of 0, it has 6 O at 2.05 to 2.20 Å, and one Li atom has moved 3.1 Å away from it.", "The defect's own relaxation in HSE06 gained 0.05 eV at +4, 0.03 eV at +3, 0.02 eV at +2, 0.04 eV at +1 and 0.13 eV at 0.", "At a charge of +3 the defect can capture a hole from the valence-band top, which frees 3.67 eV. The atoms then move, by 1.8 amu^½ Å in mass-weighted distance, and give 1.18 eV to phonons, so the emission peaks at 2.49 eV. Of that relaxation, 0.46 eV is the correction for the cell's size, mostly for the ions' polarisation beyond it. The motion and its forces are only those within the cell. By the forces that set off that motion, the phonons' mean energy is 74 meV, and so the Huang–Rhys factor is 16. That makes the band 0.69 eV wide at half its height in the cold, and 0.74 eV at 300 K. The two states' parabolas cross 1.3 eV up, which is the classical barrier to capture without light. Any error in HSE06's gap passes into these energies. Stiff modes rule the phonons' mean energy, so the Huang–Rhys factor is a lower bound. This isn't the light of a transition within Ti's own d or f shells, which wasn't calculated. This hybrid's light, as it's calculated here, wasn't checked against measurement.", "Where Ti has a partly filled d or f shell, its levels are less sure, since its starting structures and spins come from semilocal functionals, and a hybrid too can misplace such a shell. No run was made at a negative charge, since the search stops where PBEsol shows no level of the defect's own for more electrons, so such a state isn't ruled out.", "The charge +2 is stable by only 0.08 eV, which is within this method's error, so it may not be stable at all. In such a compound of Ta, HSE06's gap may be too wide as well as too narrow, and the levels' depths err with it."], "on DD-RSH-CAM": ["Our DFT code then relaxed the perfect cell and six of the defect's structures in DD-RSH-CAM, on the same lattice. The perfect cell's atoms moved by up to 0.04 Å, which gained 0.30 eV, and the defect's structures were given the same moves beforehand. The valence-band top and the gap of 6.54 eV are DD-RSH-CAM's by our DFT code for the crystal's own cell, whose atoms were relaxed likewise, but on a k-mesh and with its symmetry kept. That narrowed the gap by 0.01 eV. DD-RSH-CAM's share of exact exchange falls from 100% at short range to 22% at long range, which is the inverse of the crystal's electronic permittivity, and is half way between at 0.3 Å. Where a band edge is made of d levels whose shell isn't full, DD-RSH-CAM's gap can be far too wide: by 1 to 3 eV in the monoxides from MnO to NiO (Liu et al., 2020, J. Phys.: Condens. Matter 32, 015502). In our tests it is 0.7 eV too wide in TiO₂, whose shell is empty, and in LiCoO₂, whose cobalt has no moment, it is 6.5 eV where HSE06 gives 4.2.", "At each structure's end our DFT code searched for a lower electronic state, with the net spin free. The atoms were held in that search, so it can miss a state that is lower only once they have moved. At a charge of 0 the state that counts is that search's, with opposed moments and no net spin, and lies 0.40 eV below the state with no net spin from which the search began, which is part of its gain on relaxing.", "At a charge of 0 the defect was also relaxed from the structure and spin that it has in HSE06, which gave no clearly lower state that it holds tightly.", "With r²SCAN, VASP also relaxed the states that are stable or nearly so in a larger supercell, of 190 atoms whose images lie 13.7 Å apart, and corrected them likewise. That changed their energies by +0.05 eV at +4, +0.03 eV at +3, +0.05 eV at +2, −0.01 eV at +1 and −0.05 eV at 0. DD-RSH-CAM wasn't run in that cell, and its energies at those charges are given the same changes. Any other charge takes the change of the nearest one that was repeated.", "As the Fermi level rises through the gap, the defect's charge goes from +4 to +3, then +1, then 0. (+4/+3) lies 4.16 eV above the valence-band top and 2.38 eV below the conduction-band bottom. (+3/+1) lies 5.77 eV above the valence-band top and 0.77 eV below the conduction-band bottom. It takes more than one electron at once (negative U), and there the charge +2 lies 0.13 eV higher. (+1/0) lies 5.95 eV above the valence-band top and 0.59 eV below the conduction-band bottom. No negative state was found to be stable in the gap.", "Counting from the valence-band top, the study from r²SCAN's energies, in HSE06's gap of 5.4 eV, has (+4/+3) at 3.89 eV; (+3/+2) at 4.56 eV; (+2/+1) at 4.72 eV; (+1/0) at 4.99 eV. That puts (+4/+3) 1.54 eV, (+3/+2) 0.87 eV, (+2/+1) 0.72 eV and (+1/0) 0.45 eV below HSE06's conduction-band bottom.", "At a charge of +4, it has 6 O at 1.89 to 2.07 Å, and one Li atom has moved 3.1 Å away from it. At a charge of +3, with one unpaired electron and 86% of the atoms' spin on one Ti, it has 6 O at 2.00 to 2.11 Å, and one Li atom has moved 3.1 Å away from it. At a charge of +1, with one unpaired electron and 67% of the atoms' spin on one Ti, it has 6 O at 2.11 to 2.20 Å, and one Li atom has moved 3.1 Å away from it. At a charge of 0, it has 6 O at 2.09 to 2.21 Å, and one Li atom has moved 3.1 Å away from it.", "At a charge of +2 it can rearrange, but the best such structure that was found misses being stable by 0.13 eV where it comes nearest: it has 6 O at 1.99 to 2.10 Å, 1 Li at 2.32 Å and 1 Ta at 2.41 Å.", "The defect's own relaxation in DD-RSH-CAM gained 0.14 eV at +4, 0.07 eV at +3, 0.05 eV at +2, 0.11 eV at +1 and 0.57 eV at 0.", "At a charge of +3 the defect can capture a hole from the valence-band top, which frees 4.16 eV. The atoms then move, by 1.8 amu^½ Å in mass-weighted distance, and give 1.35 eV to phonons, so the emission peaks at 2.81 eV. Of that relaxation, 0.45 eV is the correction for the cell's size, mostly for the ions' polarisation beyond it. The motion and its forces are only those within the cell. By the forces that set off that motion, the phonons' mean energy is 76 meV, and so the Huang–Rhys factor is 18. That makes the band 0.75 eV wide at half its height in the cold, and 0.79 eV at 300 K. The two states' parabolas cross 1.5 eV up, which is the classical barrier to capture without light. Any error in DD-RSH-CAM's gap passes into these energies. Stiff modes rule the phonons' mean energy, so the Huang–Rhys factor is a lower bound. This isn't the light of a transition within Ti's own d or f shells, which wasn't calculated. This hybrid's light, as it's calculated here, wasn't checked against measurement.", "Where Ti has a partly filled d or f shell, its levels are less sure, since its starting structures and spins come from semilocal functionals, and a hybrid too can misplace such a shell. No run was made at a negative charge, since the search stops where PBEsol shows no level of the defect's own for more electrons, so such a state isn't ruled out."]}, "run_times": ["HSE06 single point, with a search for lower states, in our DFT code, 2 runs (80 to 81 atoms): 167 to 482 s each on 8 vCPUs (AMD EPYC).", "HSE06 relaxation, with a search for lower states, in our DFT code, 7 runs (80 to 81 atoms): 239 to 5,451 s each on 8 vCPUs (AMD EPYC, Intel Xeon).", "HSE06 band edges of the host in our DFT code (10 atoms): 16 s on 16 vCPUs (AMD EPYC).", "HSE06 relaxation of the host's own cell in our DFT code (10 atoms): 72 s on 8 vCPUs (Intel Xeon).", "HSE06 band edges of the host in our DFT code (10 atoms): 183 s on 8 vCPUs (Intel Xeon).", "DD-RSH-CAM single point, with a search for lower states, in our DFT code, 2 runs (80 to 81 atoms): 330 to 613 s each on 8 vCPUs (AMD EPYC).", "DD-RSH-CAM relaxation, with a search for lower states, in our DFT code, 7 runs (80 to 81 atoms): 610 to 10,783 s each on 8 vCPUs (AMD EPYC, Intel Xeon).", "DD-RSH-CAM band edges of the host in our DFT code (10 atoms): 32 s on 16 vCPUs (AMD EPYC).", "DD-RSH-CAM relaxation of the host's own cell in our DFT code (10 atoms): 115 s on 8 vCPUs (AMD EPYC).", "DD-RSH-CAM band edges of the host in our DFT code (10 atoms): 120 s on 8 vCPUs (AMD EPYC).", "HSE06 single point of a reference in our DFT code (2 atoms): 37 s on 8 vCPUs (AMD EPYC).", "r²SCAN single point, with a search for lower states, in our DFT code, 6 runs (80 to 81 atoms): 76 to 280 s each on 8 vCPUs (AMD EPYC, Intel Xeon).", "r²SCAN single point of a reference in our DFT code (2 atoms): 6 s on 8 vCPUs (AMD EPYC).", "G₀W₀ of the host in our DFT code (10 atoms): 7 s on 16 vCPUs (AMD EPYC).", "G₀W₀ of a doped supercell in our DFT code, 3 runs (81 atoms): 65 to 98 s each on 16 vCPUs (AMD EPYC)."]}